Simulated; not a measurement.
{"formula": "Cd3Te2Se", "space_group": "Cc", "property": "point defect", "of": {"defect": "Li on Cd's site", "site": ["Cd", "4a", 0, 0.0756, 0]}, "method": {"name": "HSE06 supercell at one k-point, with the atoms held where r²SCAN+rVV10 left them after a search in PBEsol, and corrected for its size", "program": "VASP 6.6.1, with our DFT code for the band gap and the permittivities, and pydefect 0.10.1 for the correction"}, "notes": ["Only the nearest neighbours are listed, so longer bonds may be left out.", "A shallow level's depth isn't the hybrid's own, since the model takes its mass and permittivity from the study in r²SCAN.", "The remaining notes are on the crystal's structure and ground state.", "Without spin–orbit coupling, a narrow gap in r²SCAN+rVV10 of a compound of Sb, Te, Hg or Tl can be too wide as well as too narrow.", "With spin–orbit coupling a gap in r²SCAN+rVV10 is usually too narrow, so it needn't be nearer the real one than the gap without."], "caution": "Some of these results are doubtful; see the notes after them.", "structure": {"cell": {"a": 7.808, "b": 13.531, "c": 7.801, "beta": 109.37}, "sites": [["Cd", "4a", 0, 0.0756, 0], ["Cd", "4a", 0.0038, 0.2404, 0.5182], ["Cd", "4a", 0.0236, 0.4164, 0.0196], ["Te", "4a", 0.3831, 0.0846, 0.1373], ["Te", "4a", 0.3844, 0.2533, 0.6368], ["Se", "4a", 0.3839, 0.42, 0.138]], "relaxed_in": "r²SCAN+rVV10", "starting_structure": "a calculated one from the Alexandria database"}, "values": {"host_band_gap_eV": 1.47, "stable_charges": [0, -1], "transition_levels": [{"charges": "0/-1", "above_valence_band_eV": 0.05, "below_conduction_band_eV": 1.42, "kind": "shallow acceptor"}]}, "ground_state": {"method": "r²SCAN+rVV10", "program": "our DFT code", "energy_above_hull_meV_per_atom": 7, "magnetic_order": "none"}, "notes_on_the_results": {"notes": ["Charges from +1 to −1 were calculated, in a supercell of 48 atoms whose images lie 11.9 Å apart. There, at one mean-value k-point, away from Γ, VASP relaxed twelve defect structures with PBEsol, and then, with r²SCAN+rVV10, the best at each charge that the defect held. A relaxation stops, often at its first step in the second functional, once it is predicted to gain under 4 meV more in the first or 8 meV in the second, and that gain is counted. One that runs out of steps may have up to 50 meV left. The size correction (after Kumagai and Oba) uses a static permittivity of 10.4. Of three sites it is on the one that is lowest at a charge of −1, by 0.07 and 0.10 eV in PBEsol. Its other charges were started only there, and on another site its levels may differ.", "VASP then ran HSE06 on two of the defect's structures and on the perfect cell, with the atoms held. Those are the states that were stable in r²SCAN or might become so, and the hybrid hasn't tested any other charge. The valence-band top is the perfect cell's highest level, moved by r²SCAN's step from its k-point to the true top, and the gap of 1.5 eV is HSE06's by our DFT code. These values leave out spin–orbit coupling, which narrows the ground state's gap by 0.21 eV.", "As the Fermi level rises through the gap, the defect's charge goes from 0 to −1. (0/−1) is shallow: no deeper state of its hole was found, and a hydrogen-like model with a calculated band mass of 0.42 free-electron masses binds it by roughly 0.053 eV. No positive state was found to be stable in the gap.", "Counting from the valence-band top, the study from r²SCAN+rVV10's energies, in the same gap, has (0/−1) shallow, about 0.053 eV from the valence-band top by a hydrogen-like model.", "At a charge of −1, it has 2 Se at 2.54 Å and 2 Te at 2.78 Å, where Cd had 2 Se at 2.66 Å and 2 Te at 2.82 Å.", "In HSE06 some of the charge is in a band at a charge of 0, so that state is left out.", "These further numbers aren't settled. A state at a charge of 0 isn't counted, since some of the charge is in a band. If it is counted, then by HSE06's own states, at 0 and −1, (0/−1) lies 0.18 eV above the valence-band top. The energy of so spread a hole depends on the cell. At its one k-point, the perfect crystal's highest filled level lies 0.08 eV below the valence-band top, and the hole gains up to 0.08 eV by exchange with itself."], "on_the_method": {"known_error": "Only two deep acceptors' levels were checked, which were 0.06 and 0.13 eV deeper than measured."}}, "run_times": {"this_property": ["Our DFT code, r²SCAN single point, 2 runs (12 atoms): 49 s (3×3×3 k-mesh) and 52 s (108 k-points) on 4 vCPUs.", "Our DFT code, r²SCAN single point with band energies, 2 runs (12 atoms, 3×3×3 k-mesh): 15 s (bands at 5 k-points) and 65 s (bands at 80 k-points) on 4 vCPUs.", "Our DFT code, HSE06 single point (12 atoms, 36 k-points): 3.1 min on 16 vCPUs (AMD EPYC).", "Our DFT code, r²SCAN single point with band energies (12 atoms, 60 k-points, bands at 4 k-points): 60 s on 4 vCPUs (Intel Xeon Platinum 8259CL).", "Our DFT code, r²SCAN DFPT Γ-point phonons, permittivity and Born charges with their ground state (12 atoms, 4×4×4 k-mesh, 6×6×6 k-mesh for the density and further k-points of its own for the field's response): 17 s on one H100 GPU.", "pydefect, finite-size charge corrections, 12 runs: 2 s each on 4 vCPUs, summing to 24 s.", "Its runs, timed or not, include those on the perfect crystal, and the semilocal search for the defect's structures."]}}